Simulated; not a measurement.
{"formula": "SmPdP", "space_group": "P6_3/mmc", "property": "optical response and colour of a metal", "method": {"name": "r²SCAN", "program": "our DFT code", "known_error": "In our tests on 21 metals, its reflectance near 633 nm missed the measured one by 4 percentage points in the median, but by 19 to 28 in copper, TiN and AuAl₂, and in an earlier test by 38 in VN."}, "notes": ["The spectrum is that of independent particles, without local fields or spin–orbit coupling. The free electrons' damping isn't calculated, but taken as 0.1 eV. The transitions between bands are smeared by 0.1 eV, and their lifetimes, which would smooth peaks and dips, are left out.", "A reflectance is a flat surface's at normal incidence, and the colour is that of its mirror reflection in daylight. They and ε are means over polarisations. The film is free-standing and has that mean ε, and the sunlight is AM1.5G. The sphere is far smaller than the wavelength, and a value for a range is a mean over photon energy. The dip is the lowest clear local minimum from 390 to 750 nm, and its place is only rough.", "The 4f electrons of Sm are held in the core, so every transition from or to them is missing.", "The lowest plasmon is taken as the first energy at which ε₁ rises through zero with an ε₂ under 2, or under 5 if that zero is sharp. The strongest peak of energy loss can lie far higher. Over 8 eV ε₁ often grazes zero, so the plasmon can be many eV wide, and another zero could have counted. Its energy hasn't been tested against measurement.", "The remaining notes are on the crystal's structure and ground state.", "Sm is calculated as trivalent, with its 4f electrons held in the core, so their moment and levels are left out. Its PAW file is pslibrary's, regenerated with an added f projector that was set by agreement with VASP."], "values": {"unscreened_plasma_energy_of_free_electrons_eV": 2.81, "least_unscreened_plasma_energy_over_polarisations_eV": 1.74, "polarisation_of_plasmon_and_onset": "across c", "lowest_plasmon_eV": 15.26, "interband_onset_eV": null, "reflectance_percent": {"450 nm": 35, "550 nm": 47, "633 nm": 47, "650 nm": 46}, "permittivity_at_633_nm": {"ε1": 7.9, "ε2": 18}, "dip_in_reflectance": {"wavelength_nm": 410, "reflectance_percent": 33}, "interband_ε2": {"0.5 eV": 3.0, "0.75 eV": 2.1, "1 eV": 2.3, "1.25 eV": 9.3, "1.5 eV": 27, "2 eV": 19, "3 eV": 8.3, "5 eV": 7.8}, "colour_CIELAB": {"L*": 74, "a*": -3, "b*": 13, "C*": 13}, "sunlight_absorbed_by_an_opaque_piece_percent": 55, "daylight_through_a_10_nm_film_percent": 28, "width_of_hyperbolic_range_eV": 0.23, "absorption_of_a_small_sphere_in_water_um2_per_um3": {"400 to 700 nm": 16, "700 to 1350 nm": 3.2}, "mean_interband_ε2_from_800_to_2500_nm": 8.5}, "structure": {"cell": {"a": 4.184, "c": 7.748}, "sites": [["Sm", "2a", 0, 0, 0], ["Pd", "2c", "1/3", "2/3", 0.25], ["P", "2d", "1/3", "2/3", 0.75]], "relaxed_in": "r²SCAN", "starting_structure": "a calculated one from the Materials Project"}, "ground_state": {"method": "r²SCAN", "program": "our DFT code", "energy_above_hull_meV_per_atom": 0, "magnetic_order_without_4f_moments": "none"}, "notes_on_the_results": {"notes": ["The free electrons' plasma energy is 2.81 eV (3.2 across c and 1.7 along c). The plasmon is given for light polarised across c, where the crystal conducts best. That polarisation's ε₁ first rises through zero at 0.75 eV, but with an ε₂ of 5.5 that is too damped to count as a plasmon. The lowest zero that is sharp, or has little loss, is the plasmon at 15.26 eV.", "Up to 8 eV, the mean ε₂ of the transitions between bands has local peaks of 28 at 1.5 eV and 13 at 3.8 eV. For light polarised across c, the ε₂ of the transitions between bands is already over 1 at 0.3 eV, the lowest energy that is looked at, so no onset is given. A clear window, in which it stays under 1 just above the plasmon, is looked for only where the plasmon lies under 5 eV.", "At 633 nm, depending on the polarisation, it reflects 49% across c and 43% along c, a contrast of 6 points.", "Between 0.5 and 5 eV, a small sphere of it in water absorbs with its most prominent peak at 0.71 eV, where its cross-section for each volume is 8.5 μm² per μm³ and ε is −2.7 + 5.9i for the polarisation that absorbs most. By 5 eV that cross-section has risen further, to 52. The sphere's plasmon needs ε₁ near −3.5 and a small ε₂.", "From 0.43 eV to 0.66 eV the crystal is hyperbolic: ε₁ is negative for one polarisation and positive for another, and in both larger in size than ε₂. The loss matters least at 0.48 eV, where ε is −33 + 14i across c and 7.6 + 2.7i along c. Its lower end is set by the positive ε₁, and just beyond it ε is 3.6 + 4.0i along c. Its upper end is set by the negative ε₁, and just beyond it ε is −5.7 + 6.4i across c."]}, "run_times": {"this_property": ["Our DFT code, r²SCAN single point with independent-particle optics (6 atoms, 726 k-points, 55 empty bands): 4.5 min on 4 vCPUs (AMD EPYC)."]}}